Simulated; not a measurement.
{"formula": "Sr3WO6", "space_group": "Cc", "property": "large polarons", "method": {"name": "r²SCAN, by Fröhlich's model and Feynman's solution of it, from the band masses, the Born charges and the vibrations at Γ", "program": "dft", "known_error": "In our tests on six simple semiconductors and halides, the electrons' coupling lay within 20% of the value that follows from measurements in five (listed by Devreese, arXiv:cond-mat/0004497) and was half of it in CuCl (whose measured phonon we took from memory), and holes, edges of d or f bands and compounds of Pb, Bi or Po weren't tested."}, "notes": ["Spin–orbit coupling is left out. Where an edge is made of the levels of W, other than s levels, it can change that carrier's mass severalfold, and the other values change with the mass.", "Masses are in electron masses, at the polar phonons' energy from each band edge, and α is the Fröhlich coupling. The model leaves out short-range forces, which can trap a carrier whatever its α.", "Here k is in the reciprocal vectors of the cell that is given.", "The remaining notes are on the crystal's structure and ground state.", "In a wide-gap oxide of Ti, V, Nb, Ta, Mo or W, the gap in r²SCAN is typically 0 to 15% below the measured edge of absorption, by our tests."], "caution": "Some of these results are doubtful; see the notes after them.", "values": {"electron_frohlich_coupling": null, "electron_polaron_binding_meV": null, "electron_polaron_mass_m_e": null, "hole_frohlich_coupling": null, "hole_polaron_binding_meV": null, "hole_polaron_mass_m_e": null, "mean_longitudinal_polar_phonon_meV": null}, "structure": {"cell": {"a": 10.074, "b": 17.693, "c": 10.182, "beta": 108.66}, "sites": [["Sr", "4a", 0, 0.0674, 0], ["Sr", "4a", 0.0606, 0.259, 0.8729], ["Sr", "4a", 0.0664, 0.1046, 0.3821], ["Sr", "4a", 0.1001, 0.4251, 0.4006], ["Sr", "4a", 0.3269, 0.4051, 0.124], ["Sr", "4a", 0.335, 0.2645, 0.6063], ["Sr", "4a", 0.3382, 0.0918, 0.1838], ["Sr", "4a", 0.4192, 0.223, 0.9697], ["Sr", "4a", 0.4344, 0.0756, 0.5438], ["W", "4a", 0.2027, 0.0846, 0.7504], ["W", "4a", 0.2052, 0.4179, 0.7557], ["W", "4a", 0.2107, 0.2542, 0.2606], ["O", "4a", 0.0429, 0.382, 0.6104], ["O", "4a", 0.049, 0.0235, 0.7591], ["O", "4a", 0.0768, 0.156, 0.6282], ["O", "4a", 0.0905, 0.4148, 0.8762], ["O", "4a", 0.0923, 0.1701, 0.1723], ["O", "4a", 0.1028, 0.3165, 0.1215], ["O", "4a", 0.1184, 0.2708, 0.393], ["O", "4a", 0.1503, 0.4805, 0.1982], ["O", "4a", 0.2006, 0.137, 0.9156], ["O", "4a", 0.2052, 0.0276, 0.5826], ["O", "4a", 0.2728, 0.316, 0.8165], ["O", "4a", 0.3098, 0.4119, 0.6287], ["O", "4a", 0.3197, 0.1755, 0.3923], ["O", "4a", 0.3421, 0.333, 0.3598], ["O", "4a", 0.3403, 0.0122, 0.8515], ["O", "4a", 0.3435, 0.2375, 0.1661], ["O", "4a", 0.3542, 0.4579, 0.9083], ["O", "4a", 0.3646, 0.1434, 0.7425]], "relaxed_in": "r²SCAN", "starting_structure": "a calculated one from the Materials Project"}, "ground_state": {"method": "r²SCAN", "program": "dft", "energy_above_hull_meV_per_atom": 0, "magnetic_order": "none"}, "notes_on_the_results": {"notes": ["A vibration at Γ is imaginary, at 23i cm⁻¹, so the crystal would distort. That vibration's kinetic energy is 61% Sr and 34% O.", "ε∞ is 3.95. What follows is for the undistorted crystal, and leaves out any vibration that stays imaginary with the long wave's own field. By the others, 1/ε∞ − 1/ε₀, as a mean over directions, is 0.205. The longitudinal polar modes that screen most lie between 24 and 91 meV. One mean stands for them only roughly. Of all this, only ε∞ counts as a value.", "Electrons, at the zone-boundary point k = (0, 1, 0): the conductivity mass is 1.8, and α uses ⟨√m⟩² = 2.1. Summed over the polar modes, α is 4.67, and with a mean phonon of 59 meV the length √(ħ/2mω) is 5.6 Å. The polaron is bound by 297 meV, and its mass is 9.0. With the band's anisotropy, the coupling is taken to add to the polaron's mass as α = 5.52 would in a round band. By direction and band, the masses run from about 0.91 to 4.4 or more, so one mass stands for them only roughly. The polaron's mass is unsure, since at so strong a coupling it rises steeply with any error in α, and the carrier may trap itself. None of these numbers for the electrons counts as a value, since the crystal would distort.", "Holes, at Γ: the conductivity mass is 12, and α uses ⟨√m⟩² = 17, over 2 bands. Summed over the polar modes, α is 13.44, and with a mean phonon of 59 meV the length √(ħ/2mω) is 1.9 Å. The polaron is bound by 1310 meV, and its mass is 6400. The bands' mixing, which is left out, would make the polaron heavier. By direction and band, the masses run from about 6.0 to 33 or more, so one mass stands for them only roughly. The polaron's binding and mass are unsure, since so strongly coupled a carrier may well trap itself and hop, which a large polaron's model doesn't describe. None of these numbers for the holes counts as a value, since the crystal would distort."]}, "run_times": {"this_property": ["r²SCAN DFPT Γ-point phonons, permittivity and Born charges with their ground state (60 atoms, 18 k-points, further k-points of its own for the field's response): 22 min on 16 vCPUs (Intel Xeon).", "r²SCAN single point with band energies, 2 runs (60 atoms, 18 k-points, bands at 105 k-points): 2.5 to 2.6 min each on 16 vCPUs (AMD EPYC).", "Together these used 7.3 vCPU-hours."]}}